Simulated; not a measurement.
{"formula": "USe2O7", "space_group": "P-1", "property": "refractive index and optical absorption", "method": {"name": "r²SCAN+rVV10 by independent particles, moved to HSE06's gap, without excitons, local fields, phonons or spin–orbit coupling", "program": "dft", "known_error": "In our tests on 54 crystals with direct gaps over 1.2 eV, it missed the refractive index measured below the gap by 3% on average, while Abbe numbers were about a quarter too high, and absorption near the edge was often only half the measured."}, "notes": ["Local fields would lower the index and the absorption most for light polarised perpendicular to its layers. In our tests on four layered semiconductors, that index less the one within the layers was 0.2 to 0.6 too high, so a large birefringence may be half the real one, and a small one many times too small or of the wrong sign. With an empty 5f shell, the real absorption can begin far under HSE06's gap. UO₃'s begins about 1 eV under it (Wei et al., Chem. Sci. 16, 6744, 2025), and uranyl salts absorb from 2.5 eV (Skrodzki et al., Sci. Rep. 8, 11629, 2018), though our HSE06 gives UO₂F₂ a gap of 5.0 eV. If p, d or f levels of uranium form a band edge, spin–orbit coupling mixes them, which can brighten a weak or forbidden transition, though not one that parity forbids, and can shrink the spread between polarisations. r²SCAN+rVV10 misplaces the f levels of uranium, so the transitions from or to them are unreliable.", "The onsets share the error of HSE06's gap.", "The remaining notes are on the crystal's structure and ground state.", "Where empty 5f levels set the gap, that in r²SCAN+rVV10 can be far narrower than a hybrid functional's, and we haven't tested it against measurement.", "With spin–orbit coupling a gap in r²SCAN+rVV10 is usually too narrow, so it needn't be nearer the real one than the gap without."], "caution": "Some of these results are doubtful; see the notes after them.", "structure": {"cell": {"a": 6.691, "b": 9.386, "c": 11.333, "alpha": 109.56, "beta": 92.92, "gamma": 94.12}, "sites": [["U", "2i", 0.0735, 0.4541, 0.2621], ["U", "2i", 0.3702, 0.8482, 0.26], ["Se", "2i", 0.0109, 0.133, 0.3829], ["Se", "2i", 0.1565, 0.2484, 0.8491], ["Se", "2i", 0.432, 0.5406, 0.8459], ["Se", "2i", 0.4636, 0.2673, 0.3859], ["O", "2i", 0.0182, 0.3488, 0.0993], ["O", "2i", 0.0419, 0.6858, 0.2098], ["O", "2i", 0.0674, 0.7495, 0.6875], ["O", "2i", 0.0977, 0.9959, 0.2626], ["O", "2i", 0.1338, 0.5651, 0.4225], ["O", "2i", 0.2472, 0.232, 0.4652], ["O", "2i", 0.2647, 0.5061, 0.7229], ["O", "2i", 0.286, 0.1803, 0.723], ["O", "2i", 0.3061, 0.4289, 0.9286], ["O", "2i", 0.3438, 0.8719, 0.4205], ["O", "2i", 0.3471, 0.3104, 0.2676], ["O", "2i", 0.3923, 0.8169, 0.0978], ["O", "2i", 0.39, 0.5772, 0.2181], ["O", "2i", 0.4749, 0.9066, 0.6884]], "relaxed_in": "r²SCAN+rVV10", "starting_structure": "a calculated one from the Materials Project"}, "values": {"refractive_index_at_long_wavelengths": 1.84, "electronic_permittivity": 3.39, "refractive_index_at_589_nm": 1.88, "refractive_index_at_589_nm_by_polarisation": {"at 41° from b": 1.84, "nearly perpendicular to the ab plane": 1.88, "at 37° from a": 1.92}, "birefringence_at_long_wavelengths": 0.07, "birefringence_at_589_nm": 0.078, "abbe_number": 31, "onset_of_direct_absorption_at_1_per_μm_eV": 4.33, "onset_above_band_gap_eV": 0.09, "onset_of_direct_absorption_at_10_per_μm_eV": 4.55, "direct_absorption_at_589_nm_per_μm": 0, "efficiency_of_an_ideal_solar_cell_0.5_μm_thick_by_direct_absorption_percent": 0.0}, "ground_state": {"method": "r²SCAN+rVV10", "program": "dft", "energy_above_hull_meV_per_atom": 2, "magnetic_order": "none"}, "notes_on_the_results": {"notes": ["Every transition is moved up by 1.70 eV, which makes the least direct gap 4.24 eV, as in HSE06. That is also its band gap.", "The transition across r²SCAN+rVV10's least direct gap, at Γ, is forbidden or nearly so: its Kane energy 2|p|²/m is under 0.01 eV. The first transition at that point whose mean Kane energy is 1 eV or more lies 3.05 eV higher.", "Some polarisation reaches 1 per μm at 4.31 eV, and at 4.49 eV all of them do, a spread of 0.18 eV. The first polarisation lies at 35° from a and the last nearly perpendicular to the ab plane, 88° apart.", "Up to 11 eV, the mean ε₂, smoothed by 0.1 eV, has peaks of 1.4 at 4.7 eV, 2.4 at 6.1 eV and 4.0 at 9.3 eV.", "Spin–orbit coupling, which is left out, narrows the least direct gap by 0.27 eV, and may move the onsets by as much.", "A uranyl group also absorbs light from about 2.5 eV (Skrodzki et al., 2018, Sci. Rep. 8, 11629), by an excitation within the group, which a band gap leaves out.", "The remaining notes are on the crystal's structure and ground state.", "The ground state's band edges weren't searched for again with spin–orbit coupling, so its gap with that may be too wide."]}, "run_times": {"this_property": ["HSE06 single point with band energies (40 atoms, 18 k-points, bands at 6 k-points): 5.2 min on 32 vCPUs (AMD EPYC).", "r²SCAN+rVV10 single point with independent-particle optics (40 atoms, 30 k-points, 359 bands, k·p interpolation between the k-points): 92 s on 16 vCPUs (AMD EPYC).", "r²SCAN+rVV10 single point with independent-particle optics (40 atoms, 30 k-points, 1 k-point for the optics, 115 empty bands): 60 s on 16 vCPUs (AMD EPYC).", "Together these used 3.4 vCPU-hours."]}}